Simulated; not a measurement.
{"molecule": "Rh(PF3)2", "what": "The cross section and rate for the ionisation of bis(trifluorophosphine)rhodium by electrons, with its polarisability, in the gas", "formula": "F6P2Rh", "ligands": {"PF3": "trifluorophosphine"}, "about": "Each species is calculated as one molecule in vacuum, in its lowest form found. Molecules are chosen to fill series, and some have never been made.", "series": ["The ions of M(PF3)2, in the gas", "The ions of RhL2 (L neutral), in the gas", "The ions of Rh(CO)₂₋ₙ(PF3)ₙ, in the gas", "The ions of Rh(PF3)ₙ, in the gas"], "method": {"structure": "The lowest form found of the neutral, a doublet, from starts that the learned potential OrbMol-v2 proposed. It was relaxed in ωB97X-D3(BJ), in PySCF.", "cross_section": "The binary-encounter-Bethe (BEB) model of Kim and Rudd (Phys. Rev. A 50, 3954), a formula with no fitted constant, on the binding and kinetic energies of Hartree–Fock orbitals from PySCF 2.15.1. Those are in def2-TZVP. The level with the largest share (90%) of the orbital that ωB97X-D3(BJ)'s ion lacks is moved to ωB97M-V's vertical ionisation energy, as is any that lies above that, and the others keep Hartree–Fock's energies, which are often too deep. The rates depend strongly on those levels, so they're rougher than the peak. It's the total over all the ions that a collision gives, but leaves out excitation followed by autoionisation. Orbitals of like energies are listed together. Atoms beyond Ne have that basis uncontracted, and SBKJC core potentials, after Huo and Kim (Chem. Phys. Lett. 319, 576). Ionisation from those cores is left out.", "on_G₀W₀'s_levels": "The same sum, on ωB97X-D3(BJ)'s orbitals in that basis, with their binding energies from PySCF's G₀W₀ (density-fitted, by analytic continuation), and with no level moved. Each estimates a band of the photoelectron spectrum, without spin–orbit coupling, though beyond about 20 eV a real band often breaks up into satellites. Levels that DFT puts deeper than 40 eV only keep DFT's energies, and are marked so. A level's make-up is Löwdin's, in the free atoms' orbitals. Each spin has levels of its own, which only roughly stand for the ion's multiplets.", "dipole_and_polarisability": "ωB97M-V without its VV10 term, in PySCF, with all electrons in x2c-TZVPPall and diffuse functions. The polarisability is the electronic part alone, from the dipole in small static fields."}, "checks_against_measurements": ["On 1 measured peak cross section of a transition metal's compound, BEB on Hartree–Fock's levels is off by 0.30 Å² (2.0%), but that is too few to judge. BEB on G₀W₀'s levels is off by 9.7%.", "The rates, and the cross sections away from the peak, aren't checked.", "On 23 measured first photoelectron bands of transition metals' compounds (mostly closed shells), G₀W₀ is off by a mean of 0.25 eV (2.6%) and at most 0.7 eV, which passes the limit of 5% that was set beforehand. Their deeper levels aren't checked.", "On 16 measured polarisabilities (of hydrides, halides, three metallocenes and OsO4), ωB97M-V is off by a mean of 0.31 Å³ (3.6%), which passes the limit of 6% that was set beforehand, as do its trends. It had no case like this one, so this counts as unchecked."], "doubts": ["Some of these results are doubtful; see the notes after them."], "vertical_ionisation_energy_eV": {"ωB97M-V": 8.14, "PBE0-D3(BJ)": 8.19, "r²SCAN-D4": 8.13, "B2GP-PLYP-D3(BJ)": 8.44}, "Hartree–Fock_orbitals_[binding_eV,kinetic_eV,electrons]": [[9.1, 54.2, 1, "moved to the ionisation energy"], [9.6, 63.8, 1], [10.2, 65.2, 1], [10.6, 66.5, 2], [11.4, 69.0, 2], [11.9, 65.7, 2], [14.2, 48.7, 1], [15.3, 51.4, 2], [15.9, 60.7, 1], [18.2, 90.5, 6], [18.6, 88.1, 6], [19.8, 81.6, 8], [21.0, 68.5, 4], [21.6, 74.5, 8], [25.2, 62.7, 4], [44.6, 104.7, 8], [46.0, 92.7, 4], [63.0, 64.5, 4], [65.1, 64.4, 2], [101.0, 43.0, 2], [716.8, 1013.4, 12]], "BEB_cross_section_Å²": {"10 eV": 0.161, "12 eV": 0.613, "15 eV": 1.63, "20 eV": 3.48, "30 eV": 7.9, "50 eV": 12.7, "70 eV": 14.6, "100 eV": 15.3, "200 eV": 13.8, "500 eV": 8.94, "1000 eV": 5.66}, "its_peak": {"eV": 104, "Å²": 15.3}, "BEB_rate_coefficient_for_Maxwellian_electrons_m³_per_s": {"kT = 2 eV": {"value": 3.3e-16, "with_the_methods'_highest_and_lowest_ionisation_energies": [3e-16, 3.3e-16]}, "kT = 3 eV": {"value": 2.3e-15, "with_the_methods'_highest_and_lowest_ionisation_energies": [2.2e-15, 2.3e-15]}, "kT = 5 eV": {"value": 1.5e-14, "with_the_methods'_highest_and_lowest_ionisation_energies": [1.4e-14, 1.5e-14]}, "kT = 10 eV": {"value": 8.1e-14, "with_the_methods'_highest_and_lowest_ionisation_energies": [8e-14, 8.1e-14]}}, "on_G₀W₀'s_levels": {"G₀W₀_levels_[binding_eV,kinetic_eV,electrons,make-up]": [[8.0, 57.9, 1, "42% Rh 4d, 23% P 3s"], [8.3, 64.4, 1, "81% Rh 4d"], [8.6, 65.8, 1, "81% Rh 4d"], [9.2, 67.4, 2, "90% Rh 4d"], [9.6, 68.2, 2, "91% Rh 4d"], [10.3, 66.7, 1, "86% Rh 4d"], [10.5, 66.5, 1, "84% Rh 4d"], [13.2, 59.5, 1, "35% F 2p, 29% Rh 4d"], [13.7, 59.2, 2, "44% F 2p"], [13.8, 64.9, 1, "45% Rh 4d, 32% F 2p"], [15.7, 93.0, 4, "100% F 2p"], [16.1, 89.3, 7, "97% F 2p"], [16.3, 87.0, 1, "95% F 2p"], [17.2, 81.8, 8, "98% F 2p"], [18.4, 64.2, 3, "74% F 2p"], [18.7, 61.1, 1, "71% F 2p, 20% P 3p"], [19.3, 75.0, 8, "82% F 2p"], [22.4, 62.5, 4, "57% F 2p, 25% P 3s"], [38.1, 105.4, 8, "88% F 2s"], [39.6, 90.2, 4, "75% F 2s"], [55.9, 65.0, 4, "100% Rh 4p", "DFT's"], [57.0, 64.8, 2, "99% Rh 4p", "DFT's"], [89.5, 43.7, 2, "97% Rh 4s", "DFT's"], [674.9, 1012.8, 12, "100% F 1s", "DFT's"]], "BEB_cross_section_Å²": {"10 eV": 0.448, "12 eV": 1.33, "15 eV": 2.68, "20 eV": 5.53, "30 eV": 10.9, "50 eV": 16.2, "70 eV": 18.2, "100 eV": 18.8, "200 eV": 16.5, "500 eV": 10.5, "1000 eV": 6.63}, "its_peak": {"eV": 97, "Å²": 18.8}, "BEB_rate_coefficient_for_Maxwellian_electrons_m³_per_s": {"kT = 2 eV": 6.4e-16, "kT = 3 eV": 4.1e-15, "kT = 5 eV": 2.3e-14, "kT = 10 eV": 1.1e-13}, "agreement": "Its first level, at 8.04 eV, is 1% below ωB97M-V's vertical ionisation energy without its spin–orbit shift. Its peak is 23% above that on Hartree–Fock's levels, and its rate at kT = 3 eV is 75% above theirs."}, "in_ωB97M-V": {"dipole_moment_D": 3.12, "mean_polarisability_Å³": 12.5}, "atoms_in_ωB97X-D3(BJ)_Å": "Rh 0.000 0.000 0.000; F 0.323 2.992 -1.055; P 0.532 2.068 0.192; F -0.078 3.036 1.272; F 2.042 2.407 0.438; F 2.498 -1.420 -1.510; P 1.259 -0.468 -1.668; F 2.019 0.735 -2.326; F 0.685 -1.089 -2.992", "notes_on_the_results": {"doubts": ["In ωB97M-V, Rh(PF3)2⁺ at the neutral's structure is a mixture of spins (⟨S²⟩ is 0.19, against 0.00 for a pure singlet), and no energy is corrected for that."]}, "run_times": ["ωB97X-D3(BJ) relaxations of a neutral species, with its vibrations, and its single points in four functionals and with spin–orbit coupling, and its ions at that structure, its Hartree–Fock orbitals and its dipole in small fields, in PySCF (9 atoms): 1,656 s on 8 vCPUs (AMD EPYC).", "ωB97X-D3(BJ) single points of a neutral and its cation, with the neutral's Hartree–Fock orbitals and G0W0 levels, in PySCF (9 atoms): 541 s on 8 vCPUs (AMD EPYC)."]}